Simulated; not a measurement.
{"series": "Ions by the loss of H from TiH2Clₙ, in the gas", "what_changes": "the number of Cl ligands, n", "about": "These values are gathered from the members' own records, and the series may have further members that aren't given here. A pair of members is compared in the methods that have both. The methods disagree on it if two put it in opposite orders, each by more than any stated margin, and it's otherwise too close to tell if one is within that margin. Signs are counted likewise. A percentage is null where the mean size is within the margin. Agreement between methods doesn't show that they're right.", "quantities": [{"quantity": "the threshold at 0 K of dissociative attachment, with the electron on what is lost, in eV", "methods_and_checks": ["A threshold is the least energy that an electron has to bring for the parts at rest, with no barrier or resonance calculated, and a negative one means that the step gives out energy. Single points in PySCF, in a triple-zeta basis with diffuse functions (quadruple zeta for CCSD(T)), on ωB97X-D3(BJ) structures, with a shared spin–orbit shift and, unless the value is vertical, zero-point energy. A member may never have been made. Each ion has the lowest form that any start reached. Other isomers weren't searched for, and may lie lower. Thresholds of attachment aren't checked against measurements."], "members": [{"member": "e⁻ + TiH2 → TiH + H⁻", "ωB97M-V": 1.99, "PBE0-D3(BJ)": 1.96, "r²SCAN-D4": 1.91, "B2GP-PLYP-D3(BJ)": 2.14, "CCSD(T)": 2.07}, {"member": "e⁻ + TiH2Cl → TiHCl + H⁻", "ωB97M-V": 1.73, "PBE0-D3(BJ)": 1.82, "r²SCAN-D4": 1.86, "B2GP-PLYP-D3(BJ)": 1.93, "CCSD(T)": 1.9}, {"member": "e⁻ + TiH2Cl2 → TiHCl2 + H⁻", "ωB97M-V": 1.36, "PBE0-D3(BJ)": 1.51, "r²SCAN-D4": 1.68, "B2GP-PLYP-D3(BJ)": 1.7, "CCSD(T)": 1.6}], "agreement": {"margin": 0.05, "all methods": {"on_each_member's_sign": {"agree": 3, "disagree": 0}, "on_each_pair's_order": {"agree": 2, "disagree": 0, "too_close_to_tell": 1}}, "PBE0-D3(BJ) against ωB97M-V": {"on_each_member's_sign": {"agree": 3, "disagree": 0}, "on_each_pair's_order": {"agree": 3, "disagree": 0}, "mean_difference": 0.07, "mean_absolute_difference_as_percent_of_the_mean_size": 5.3, "mean_absolute_difference_in_changes_between_members_as_percent_of_their_mean_size": 28.6}, "r²SCAN-D4 against ωB97M-V": {"on_each_member's_sign": {"agree": 3, "disagree": 0}, "on_each_pair's_order": {"agree": 2, "disagree": 0, "too_close_to_tell": 1}, "mean_difference": 0.123, "mean_absolute_difference_as_percent_of_the_mean_size": 10.4, "mean_absolute_difference_in_changes_between_members_as_percent_of_their_mean_size": 63.5}, "B2GP-PLYP-D3(BJ) against ωB97M-V": {"on_each_member's_sign": {"agree": 3, "disagree": 0}, "on_each_pair's_order": {"agree": 3, "disagree": 0}, "mean_difference": 0.23, "mean_absolute_difference_as_percent_of_the_mean_size": 13.6, "mean_absolute_difference_in_changes_between_members_as_percent_of_their_mean_size": 30.2}, "CCSD(T) against ωB97M-V": {"on_each_member's_sign": {"agree": 3, "disagree": 0}, "on_each_pair's_order": {"agree": 3, "disagree": 0}, "mean_difference": 0.163, "mean_absolute_difference_as_percent_of_the_mean_size": 9.6, "mean_absolute_difference_in_changes_between_members_as_percent_of_their_mean_size": 25.4}}}, {"quantity": "the threshold at 0 K of dissociative ionisation, in eV", "methods_and_checks": ["A threshold is the least energy that an electron has to bring for the parts at rest, with no barrier or resonance calculated, and a negative one means that the step gives out energy. Single points in PySCF, in a triple-zeta basis with diffuse functions (quadruple zeta for CCSD(T)), on ωB97X-D3(BJ) structures, with a shared spin–orbit shift and, unless the value is vertical, zero-point energy. A member may never have been made. Each ion has the lowest form that any start reached. Other isomers weren't searched for, and may lie lower. The check that follows covers only the members that are marked as within it. On 16 measured thresholds of dissociative ionisation (of halomethanes, three hydrides and three carbonyls), ωB97M-V is off by a mean of 0.25 eV (2.1%), which passes the limit of 3% that was set beforehand, as do its trends."], "members": [{"member": "e⁻ + TiH2 → TiH⁺ + H + 2 e⁻", "ωB97M-V": 9.25, "PBE0-D3(BJ)": 9.24, "r²SCAN-D4": 9.44, "B2GP-PLYP-D3(BJ)": 9.18, "CCSD(T)": 9.35}, {"member": "e⁻ + TiH2Cl → TiHCl⁺ + H + 2 e⁻", "ωB97M-V": 10.31, "PBE0-D3(BJ)": 10.19, "r²SCAN-D4": 10.27, "B2GP-PLYP-D3(BJ)": 10.26, "CCSD(T)": 10.4}, {"member": "e⁻ + TiH2Cl2 → TiHCl2⁺ + H + 2 e⁻", "note": "The triplet of TiHCl2⁺ lies too close to its singlet to be sure of its spin.", "ωB97M-V": 10.95, "PBE0-D3(BJ)": 10.77, "r²SCAN-D4": 10.78, "B2GP-PLYP-D3(BJ)": 10.78, "CCSD(T)": 10.89}], "agreement": {"margin": 0.05, "all methods": {"on_each_member's_sign": {"agree": 3, "disagree": 0}, "on_each_pair's_order": {"agree": 3, "disagree": 0}}, "PBE0-D3(BJ) against ωB97M-V": {"on_each_member's_sign": {"agree": 3, "disagree": 0}, "on_each_pair's_order": {"agree": 3, "disagree": 0}, "mean_difference": -0.103, "mean_absolute_difference_as_percent_of_the_mean_size": 1.0, "mean_absolute_difference_in_changes_between_members_as_percent_of_their_mean_size": 10.0}, "r²SCAN-D4 against ωB97M-V": {"on_each_member's_sign": {"agree": 3, "disagree": 0}, "on_each_pair's_order": {"agree": 3, "disagree": 0}, "mean_difference": -0.00667, "mean_absolute_difference_as_percent_of_the_mean_size": 1.3, "mean_absolute_difference_in_changes_between_members_as_percent_of_their_mean_size": 21.2}, "B2GP-PLYP-D3(BJ) against ωB97M-V": {"on_each_member's_sign": {"agree": 3, "disagree": 0}, "on_each_pair's_order": {"agree": 3, "disagree": 0}, "mean_difference": -0.0967, "mean_absolute_difference_as_percent_of_the_mean_size": 1.0, "mean_absolute_difference_in_changes_between_members_as_percent_of_their_mean_size": 7.1}, "CCSD(T) against ωB97M-V": {"on_each_member's_sign": {"agree": 3, "disagree": 0}, "on_each_pair's_order": {"agree": 3, "disagree": 0}, "mean_difference": 0.0433, "mean_absolute_difference_as_percent_of_the_mean_size": 0.8, "mean_absolute_difference_in_changes_between_members_as_percent_of_their_mean_size": 9.4}}}, {"quantity": "the threshold at 0 K of dissociative attachment, with the electron on what remains, in eV", "methods_and_checks": ["A threshold is the least energy that an electron has to bring for the parts at rest, with no barrier or resonance calculated, and a negative one means that the step gives out energy. Single points in PySCF, in a triple-zeta basis with diffuse functions (quadruple zeta for CCSD(T)), on ωB97X-D3(BJ) structures, with a shared spin–orbit shift and, unless the value is vertical, zero-point energy. A member may never have been made. Each ion has the lowest form that any start reached. Other isomers weren't searched for, and may lie lower. Thresholds of attachment aren't checked against measurements."], "members": [{"member": "e⁻ + TiH2 → TiH⁻ + H", "ωB97M-V": 2.07, "PBE0-D3(BJ)": 1.98, "r²SCAN-D4": 2.05, "B2GP-PLYP-D3(BJ)": 2.02, "CCSD(T)": 1.96}, {"member": "e⁻ + TiH2Cl → TiHCl⁻ + H", "note": "The methods disagree on the spin of TiHCl⁻: the doublet is lower in ωB97M-V, by up to 0.10 eV. The relaxed TiHCl⁻ is taken as the quartet in every method.", "ωB97M-V": 1.58, "PBE0-D3(BJ)": 1.39, "r²SCAN-D4": 1.46, "B2GP-PLYP-D3(BJ)": 1.61}, {"member": "e⁻ + TiH2Cl2 → TiHCl2⁻ + H", "note": "ωB97M-V is 0.38 eV from CCSD(T) for this value, so the main value is unsure.", "ωB97M-V": 0.23, "PBE0-D3(BJ)": 0.28, "r²SCAN-D4": 0.66, "B2GP-PLYP-D3(BJ)": 0.46, "CCSD(T)": 0.61}]}]}